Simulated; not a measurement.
{"formula": "NpF5", "space_group": "I4/m", "property": "refractive index and optical absorption", "method": {"name": "r²SCAN+rVV10 by independent particles, moved to HSE06's gap, without excitons, local fields, phonons or spin–orbit coupling", "program": "dft", "known_error": "We have no test on magnets, and in our tests on 54 other crystals with direct gaps over 1.2 eV, it missed the refractive index measured below the gap by 3% on average."}, "notes": ["Spin–orbit coupling, which is left out, splits a partly filled f shell, and may change the gap and this spectrum markedly.", "The onsets share the error of HSE06's gap. We have no test on such magnets, and in our tests on four magnetic dioxides of actinides HSE06 missed the measured gap by 0.3 eV on average.", "The remaining notes are on the crystal's structure and ground state.", "A partly filled 5f shell has several states in r²SCAN, and a calculation can end in one that is up to 0.1 eV per atom above the lowest, with another gap and another ranking of the magnetic orders.", "The ground state's moments on neptunium are the spins alone, without the orbital moments that spin–orbit coupling brings. The real moments on neptunium, and their order, may be quite different, or they may vanish.", "r²SCAN puts the filled 5f levels of neptunium too high and the empty ones too low, so the real gap may be much wider than r²SCAN's, as it was by 1.5 to 2 eV in our tests of three dioxides.", "r²SCAN+rVV10 can choose the wrong magnetic order, or give one to a crystal that really has none."], "caution": "Some of these results are doubtful; see the notes after them.", "values": {"refractive_index_at_long_wavelengths": 1.62, "electronic_permittivity": 2.63, "refractive_index_at_589_nm": 1.64, "refractive_index_at_589_nm_by_polarisation": {"across c": 1.69, "along c": 1.55}, "birefringence_at_long_wavelengths": 0.138, "birefringence_at_589_nm": 0.144, "abbe_number": 50, "onset_of_direct_absorption_at_1_per_μm_eV": 4.93, "onset_above_band_gap_eV": 1.18, "onset_of_direct_absorption_at_10_per_μm_eV": 5.62, "direct_absorption_at_589_nm_per_μm": 0, "efficiency_of_an_ideal_solar_cell_0.5_μm_thick_by_direct_absorption_percent": 0.1}, "structure": {"cell": {"a": 6.332, "c": 4.464}, "sites": [["Np", "2a", 0, 0, 0], ["F", "2b", 0, 0, 0.5], ["F", "8h", 0.1107, 0.2969, 0]], "relaxed_in": "r²SCAN+rVV10", "starting_structure": "a calculated one from the Alexandria database"}, "ground_state": {"method": "r²SCAN+rVV10", "program": "dft", "energy_above_hull_meV_per_atom": 22, "magnetic_order": "antiferromagnetic"}, "notes_on_the_results": {"notes": ["Every transition is moved up by 2.28 eV, which makes the least direct gap 3.76 eV, as in HSE06. That is also its band gap.", "The transition across r²SCAN+rVV10's least direct gap is forbidden or nearly so: its Kane energy 2|p|²/m is under 0.01 eV. No transition at that point up to 3.0 eV higher has a mean Kane energy of 1 eV.", "Direct absorption that is under 1 per μm, but can still matter in a thick piece, begins at the least direct gap of 3.76 eV.", "Some polarisation reaches 1 per μm at 3.76 eV, but from 4.20 to 4.57 eV none does, and only at 6.33 eV do they all. By axis, it is first reached at 6.20 eV across c and 4.91 eV along c. In between, the strongest absorption falls back to 0.00 per μm, at 4.04 eV.", "Up to 11 eV, the mean ε₂, smoothed by 0.1 eV, has peaks of 0.35 at 5.7 eV, 1.8 at 7.1 eV, 3.1 at 8.7 eV and 3.9 at 9.8 eV.", "The shift exceeds the gap that it corrects, so the strength of the absorption near the edge is uncertain. Where that absorption is strong, the index is uncertain too, even at long wavelengths. In a magnet one shift for all transitions is crude, and those within an ion's own shell, which colour many such crystals, are missing. Its magnetic order, with its orbitals, has less symmetry than the given structure, and so adds to any difference between polarisations. Domains, or warmth, would average that part out. Local fields would lower the index and the absorption most for light polarised perpendicular to its chains. With Np, spin–orbit coupling could lower the edge by anything from almost nothing to about 1.2 eV, and no value from this spectrum is corrected for that. If p, d or f levels of Np form a band edge, spin–orbit coupling mixes them, which can brighten a weak or forbidden transition, though not one that parity forbids, and can shrink the spread between polarisations. r²SCAN+rVV10 misplaces the f levels of Np, so the transitions from or to them are unreliable.", "A weaker band lies below the main absorption, and the onset at 1 per μm may be either's.", "The remaining notes are on the crystal's structure and ground state.", "Learned potentials relaxed some other structures of this formula and put them higher, and DFT didn't calculate them, so one may still be lower.", "In its magnetic order, a distortion strains the crystal by up to 1.3% and shifts atoms by up to 0.02 Å, which is averaged out in the structure that is given."]}, "run_times": {"this_property": ["HSE06 single point with band energies, 2 runs (12 atoms, 50 k-points, bands at 6 k-points, spin-polarised): 2.3 to 5.0 min each on 16 vCPUs.", "PBEsol+U single point, 2 runs (12 atoms, 18 k-points, spin-polarised): 16 to 18 s each on 4 vCPUs (Intel Xeon).", "PBEsol+U search for the lowest filling of the orbitals (12 atoms, 18 k-points, spin-polarised, light settings): 37 s on 4 vCPUs (Intel Xeon).", "r²SCAN+rVV10 single point with independent-particle optics, 2 runs (12 atoms, 240 k-points, spin-polarised): 48 s (1 k-point for the optics, 41 empty bands) and 5.6 min (62 empty bands, k·p interpolation between the k-points) on 16 vCPUs (AMD EPYC).", "Together these used 3.7 vCPU-hours."]}}